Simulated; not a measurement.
{"formula": "BaMnO3", "space_group": "P6_3/mmc", "property": "the gap and the moments in a hybrid functional", "method": {"name": "a hybrid functional, starting from the crystal as relaxed in r²SCAN+U (U = 1.7 eV on Mn)", "program": "dft", "settings": {"hybrid": "PBE0"}, "run_in": "PBE0", "as_run": ["The DFT code calculated the crystal as relaxed in r²SCAN+U, with no atom moved and in its magnetic order, in PBE0, which has 25% exact exchange at every range, with the rest of exchange and correlation from PBE."], "in_general": "Bands and any moments are made self-consistent in the hybrid from the ground state's magnetic order, with atoms held and without spin–orbit coupling. The less a crystal screens, the more exact exchange it needs. In our tests against 125 nonmagnetic solids' measured gaps, HSE06 was mostly nearer where PBE0 gave under 5 eV, which averaged 0.5 too wide. PBE0 was nearer above. Beyond 6.5 eV both fell short. The DFT code gives the levels and the moments, and our own scripts find the band edges among them."}, "notes": ["The DFT code calculated the crystal as relaxed in r²SCAN+U, with no atom moved and in its magnetic order, in PBE0, which has 25% exact exchange at every range, with the rest of exchange and correlation from PBE."], "values": {"band_gap_by_PBE0_in_eV": 4.65}, "structure": {"cell": {"a": 5.715, "c": 4.842}, "sites": [["Ba", "2c", "1/3", "2/3", 0.25], ["Mn", "2a", 0, 0, 0], ["O", "6h", 0.8517, 0.7034, 0.25]], "relaxed_in": "r²SCAN+U (U = 1.7 eV on Mn)", "starting_structure": "a calculated one from the Materials Project"}, "notes_on_the_results": {"notes": ["Band gap (PBE0): 4.65 eV, direct. That is in the zone of the magnetic cell, which is twice as large as the crystal's primitive cell and folds its bands. r²SCAN+U's own gap is 2.75 eV, and direct.", "Moments in PBE0: Mn 2.57 (2.54 before) μB, with a net moment of 0.00 μB per formula unit."]}, "run_times": {"this_calculation": ["PBE0 single point (20 atoms, 32 k-points, spin-polarised): 49 s on 16 vCPUs (Intel Xeon)."]}}